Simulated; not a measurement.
{"material": "amorphous Nb₅₁Ta₄₉ oxide", "nominal_atomic_percent": {"Nb": 14.57, "O": 71.43, "Ta": 14.0}, "how_its_cells_were_made": "The learned potential PET-MAD-S 1.6 cooled 6 melts of about 98 atoms (starting temperature 4000 to 4400 K) at 89 to 98 K/ps, with its pressure corrected to DFT's, to 45% of their starting temperature, and then to 300 K in a few ps. VASP, in r²SCAN+rVV10 without spin, then relaxed each glass's atoms and volume at 0 K. Springs kept the hot anions from pairing. So fast a quench leaves more disorder than a real glass has, and the composition may really crystallise or unmix.", "cell": "Number 3 of 6. One cell's values scatter about the glass's.", "atoms_in_the_cell": {"Nb": 15, "O": 70, "Ta": 13}, "structure": {"method": "A learned potential's quench, last relaxed in r²SCAN+rVV10 by our DFT code.", "cubic_cell_side_angstrom": 11.464, "positions_angstrom": {"Nb": [[9.37, 11.42, 1.09], [9.16, 4.84, 2.46], [5.51, 3.0, 5.84], [1.37, 3.76, 2.17], [11.28, 9.77, 2.86], [3.1, 6.07, 7.87], [2.76, 5.13, 11.19], [8.53, 9.11, 5.23], [0.39, 1.14, 4.07], [1.18, 2.13, 10.27], [7.65, 5.97, 6.29], [1.07, 10.27, 11.35], [6.97, 11.42, 7.74], [0.18, 7.62, 8.74], [3.79, 7.96, 10.42]], "O": [[1.82, 4.01, 9.99], [7.23, 8.81, 3.85], [2.84, 4.34, 7.31], [1.21, 5.62, 0.96], [2.05, 7.1, 4.88], [10.5, 2.3, 4.7], [9.11, 4.52, 4.27], [0.75, 10.77, 4.23], [0.43, 3.5, 6.78], [6.89, 6.34, 4.63], [3.8, 2.18, 6.08], [8.06, 0.4, 2.63], [1.67, 2.13, 3.12], [2.9, 9.43, 10.98], [1.3, 1.3, 5.74], [10.79, 11.12, 11.32], [11.33, 5.48, 5.22], [1.3, 10.51, 1.7], [1.29, 6.52, 7.4], [6.56, 8.14, 1.28], [4.58, 4.42, 4.89], [9.5, 7.51, 5.44], [10.69, 0.49, 2.45], [1.86, 0.44, 10.77], [0.12, 8.21, 3.81], [3.17, 3.93, 0.97], [5.72, 8.23, 10.34], [2.23, 6.93, 9.65], [9.15, 7.54, 11.4], [0.46, 9.13, 9.74], [4.25, 7.78, 8.45], [7.23, 7.97, 6.61], [4.24, 5.35, 9.59], [3.75, 6.74, 0.36], [6.44, 6.09, 7.93], [7.49, 2.93, 9.39], [9.79, 10.03, 4.33], [5.74, 9.92, 7.77], [6.13, 2.17, 4.17], [8.05, 3.26, 2.02], [11.41, 8.45, 6.99], [9.77, 5.11, 0.43], [6.98, 4.21, 6.08], [9.35, 2.62, 7.05], [9.25, 5.19, 6.85], [2.22, 1.8, 8.58], [4.63, 6.93, 3.24], [11.0, 1.79, 9.5], [5.48, 3.31, 10.73], [8.05, 10.49, 6.49], [5.86, 1.43, 1.1], [9.8, 4.12, 9.33], [11.08, 4.0, 2.55], [7.46, 5.55, 10.16], [11.31, 6.41, 10.38], [0.85, 2.69, 0.55], [3.99, 6.5, 6.3], [0.26, 8.49, 0.96], [7.59, 5.92, 2.23], [9.62, 9.69, 1.84], [6.05, 0.47, 9.59], [7.92, 10.33, 0.08], [6.38, 1.32, 6.74], [7.76, 8.67, 9.23], [8.54, 0.53, 8.7], [5.37, 3.55, 7.82], [8.41, 1.41, 11.45], [2.34, 4.85, 3.45], [9.82, 7.01, 8.66], [10.22, 6.5, 2.48]], "Ta": [[6.22, 8.17, 8.24], [11.07, 6.76, 0.84], [7.6, 8.59, 11.19], [6.61, 1.72, 10.78], [2.13, 2.55, 6.92], [9.27, 2.29, 8.81], [10.31, 3.9, 5.81], [3.53, 5.95, 4.44], [6.51, 7.27, 2.98], [6.98, 1.85, 2.55], [0.23, 7.26, 5.48], [5.99, 4.46, 9.27], [9.34, 5.73, 10.08]]}}, "density": {"method": "The volume that VASP's r²SCAN+rVV10 gave after the learned potential's quench.", "known_error": "It was 4% from the measured density (root mean square) in 45 oxide glasses and dense films.", "g_per_cm3": 5.36}, "thermal_conductivity": {"method": "Calculated by the harmonic theory of Allen and Feldman, in r²SCAN+rVV10 without spin, by our plane-wave PAW DFT code. That relaxed the cell's atoms again at its volume, to 0.003 eV/Å, and found its force constants by perturbation theory, at 500 eV and Γ. They were interpolated to 4×4×4 wavevectors, with the long-ranged forces of the Born charges. A mode's diffusivity sums its couplings to the others by the heat flux, and we gave that sum's delta function a Gaussian's standard deviation of 1.1 meV, which is four spacings of the lower half of the modes. The modes have Bose–Einstein statistics, and the structure is frozen at every temperature. Anharmonicity, the long free paths of sound waves, any electrons' heat and a film's interfaces are left out.", "known_error": "It usually reads low, and it failed its check on films. For about 55 bulk oxide glasses at room temperature, it gave a median 0.8 of the measured value, and 0.65 to 1.1 for eight in ten. About a quarter of those were measured as diffusivities, which we multiplied by our own heat capacities. For 19 oxide and nitride films the median was 0.8 too, but that range was 0.5 to 1.6, and it predicted the changes between one laboratory's films no better than assuming none. In–Zn and In–Ga–Zn oxides read 0.45 to 0.75, and no oxide of Hf or Zr could be checked. Other temperatures are nearly unchecked, and the cold values can be much lower still, as Si₃N₄'s was at 100 K.", "at_300_k_w_per_m_k": 0.625, "along_x_y_and_z_at_300_k_w_per_m_k": [0.593, 0.604, 0.679], "by_temperature_w_per_m_k": {"100 K": 0.332, "150 K": 0.446, "200 K": 0.526, "250 K": 0.583, "300 K": 0.625, "400 K": 0.68, "500 K": 0.712, "600 K": 0.732}}, "dielectric_response": {"method": "Perturbation theory in r²SCAN+rVV10 by our DFT code, on a shifted 2×2×2 mesh, with the ions' part from the harmonic modes at Γ. One soft mode can dominate that part in a cell.", "known_error": "These weren't themselves checked against measurements. In 356 oxide cells both constants were a median 2% above those of a method in VASP, whose static constant erred by about 25% against measured oxides. That one was 1.6 to 1.8 times too high for five of nine films with much La or Zr, and only 0.4 to 0.6 of the four highest measured constants, those of Nb₂O₅, SrTa₂O₆, LaLuO₃ and a bismuth borate.", "electronic_dielectric_constant": 4.18, "static_dielectric_constant": 21.7, "mean_born_charges_e": {"Nb": 6.32, "O": -2.48, "Ta": 6.08}}, "run_times": ["r²SCAN+rVV10 relaxation, perturbation theory with a field and Allen–Feldman sums in our DFT code (98 atoms): 587 s on 16 vCPUs (AMD EPYC)."]}